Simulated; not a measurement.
{"formula": "LiAlO2", "space_group": "P4_12_12", "property": "relaxed structure and ground state", "method": {"name": "vdW-DF2", "program": "VASP 6.6.1", "in_general": "The crystal is relaxed with density functional theory in VASP, a plane-wave PAW code, using vdW-DF2, a nonlocal van der Waals functional, with spin. DFT starts from a learned potential's guess (PET-MAD or PET-OMat) where that lies near the starting structure, and from the starting structure too where the guess goes far. A few collinear magnetic orders are tried wherever a moment survives, and the relaxation keeps the starting symmetry unless such an order lowers it. All this is at 0 K, for perfectly ordered crystals, without zero-point energy, spin–orbit coupling or a Hubbard U. VASP gives the energies, forces and stresses, and our own optimiser moves the atoms and the cell, with the stress corrected for the finite cutoff."}, "structure": {"cell": {"a": 5.263, "c": 6.314}, "sites": [["Li", "4a", 0.1864, 0.1864, 0], ["Al", "4a", 0.8243, 0.8243, 0], ["O", "8b", 0.1633, 0.792, 0.9789]], "relaxed_in": "vdW-DF2", "starting_structure": "a measured one from the Crystallography Open Database", "before_relaxation": {"space_group": "P4_12_12", "cell": {"a": 5.159, "c": 6.27}, "sites": [["Li", "4a", 0.1864, 0.1864, 0], ["Al", "4a", 0.8261, 0.8261, 0], ["O", "8b", 0.1631, 0.7903, 0.9774]]}}, "values": {"volume_Å3_per_atom": 10.93, "density_g_per_cm3": 2.5, "formation_energy_eV_per_atom": -3.137, "band_gap_eV": 4.63, "least_direct_gap_eV": 4.63, "magnetic_order": "none"}, "measured": ["Measured at 345 K: a = 5.159 Å and c = 6.270 Å (Wiedemann et al., Chemistry of Materials, 2016; COD 4002659). The relaxed volume is 4.8% larger. In the measured cell, the relaxed fractional coordinates put every atom within 0.02 Å of its measured place."], "notes_on_the_results": {"notes": ["Relaxed LiAlO₂: space group P4_12_12, 16 atoms in the primitive cell, 10.93 Å³ per atom, 2.50 g/cm³", "Neighbours: Li has 4 O (2 at 1.97 and 2 at 2.08 Å) [LiO₄, with angles of 84, 111 and 122°]. Al has 4 O (2 at 1.78 and 2 at 1.80 Å) [AlO₄ tetrahedron, angles 101 to 112°]. O has 2 Al at 1.78 and 1.80 Å and 2 Li at 1.97 and 2.08 Å. The shortest Li–Al distance is 2.69 Å, Li–Li 3.14 Å and Al–Al 3.17 Å.", "Formation energy: −3.137 eV per atom, from bcc Li (space group Im-3m), fcc Al (space group Fm-3m) and O₂ molecules.", "Magnetism: no moments survive from a start with parallel spins.", "Band gap (vdW-DF2): 4.63 eV, direct, at Γ."]}, "run_times": {"this_calculation": ["VASP, vdW-DF2 single point, 2 runs (16 atoms): 35 s (36 k-points, spin-polarised, light settings) and 37 s (108 k-points) on 32 vCPUs (Intel Xeon).", "The learned potential PET-OMat, finite-difference Hessian to precondition DFT's relaxation (16 atoms): 9 s on 4 vCPUs (Intel Xeon).", "VASP, vdW-DF2 relaxation (16 atoms, 36 k-points, 4 steps): 82 s on 32 vCPUs (Intel Xeon).", "VASP, vdW-DF2 single point with band energies (16 atoms, 54 k-points, bands at 45 k-points): 52 s on 32 vCPUs (Intel Xeon).", "Together these used 1.8 vCPU-hours."]}}